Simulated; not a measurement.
{"formula": "Sc3MgIr2", "space_group": "P4/mmm", "property": "orbital make-up of the electronic states", "method": {"name": "r²SCAN, with Löwdin's projections of the states", "program": "our DFT code", "known_error": "In our tests on 61 crystals, our DFT code and VASP agreed within 0.05 eV on a centre and 1 point on a share nine times in ten, but another choice of orbitals often changes a share by 10 to 60% of itself, and typically moves a centre by 0.1 eV, or by 0.3 for an early metal's d and 0.7 for a metal's p."}, "notes": ["Our DFT code projects the states on free atoms' orbitals, made orthogonal by Löwdin's method, and our own script averages over energy, so counts and shares are approximate.", "A shell's centre is the mean energy of the middle 80% of its filled states, over all its element's atoms, and its marks are the means around their 10% and 90% points. Its count includes its share of the bonds, so a formally empty shell has one too.", "Energies are from the Fermi level, and states are counted down to −12 eV, or −17 for Sc 3d. A shell may have gaps between its marks, so its centre is a mean and needn't be a level. Weight in a distant band can pull a mark far out, and the centre too.", "Densities of states are of both spins, and are converged to about 5%, except beside narrow peaks and in dips. Those at the Fermi level are averaged over about 0.1 eV, so beside a steep edge they take in its tail.", "The rest of the states lies in shells that aren't named, such as most elements' outer s, or in no orbital, as between the atoms. Most metals' empty p shells aren't projected on, so their neighbours' counts and shares take in part of that weight.", "The d shell of Sc is wide enough to take in part of the neighbours' states, so its weight in the filled states and at the Fermi level can be too high.", "These states are calculated without spin–orbit coupling, which would split Ir 5d."], "structure": {"cell": {"a": 3.128, "c": 11.889}, "sites": [["Sc", "1a", 0, 0, 0], ["Sc", "2g", 0, 0, 0.2809], ["Mg", "1d", 0.5, 0.5, 0.5], ["Ir", "2h", 0.5, 0.5, 0.1448]], "relaxed_in": "r²SCAN", "starting_structure": "a calculated one, made by putting other elements into a structure from the Materials Project or the Crystallography Open Database and relaxing it with the learned potential PET-OMat"}, "values": {"filled_shells": {"Sc 3d": {"electrons_per_atom": 1.9, "centre_eV": -2.54, "lower_mark_eV": -4.7, "upper_mark_eV": -0.5}, "Ir 5d": {"electrons_per_atom": 8.1, "centre_eV": -3.27, "lower_mark_eV": -4.6, "upper_mark_eV": -2.0}}, "states_at_the_fermi_level_per_eV_per_atom": 0.37, "mean_states_per_eV_per_atom_in_ranges_from_the_fermi_level": {"−1.5 to 0 eV": 0.44, "−0.3 to 0 eV": 0.4, "0 to 0.3 eV": 0.38, "0 to 1.5 eV": 0.93}, "shares_at_the_fermi_level_percent": {"Sc 3d": 51, "Ir 5d": 12, "the rest": 37}, "states_at_the_fermi_level_per_eV_per_atom_of_its_element": {"Sc 3d": 0.37, "Ir 5d": 0.13}}, "ground_state": {"method": "r²SCAN", "program": "our DFT code", "energy_above_hull_meV_per_atom": 31, "magnetic_order": "none"}, "notes_on_the_results": {"notes": ["Within 1.5 eV of the Fermi level the density of states, per eV and atom and averaged over about 0.1 eV, is highest (1.50) at +1.35 eV. Within 1.5 eV of the Fermi level it is lowest (0.37) at the Fermi level."]}, "run_times": {"this_property": ["Our DFT code, r²SCAN single point with density of states (6 atoms, 363 k-points, 2,646-point k-mesh for the density of states): 27 s on 4 vCPUs (AMD EPYC)."]}}